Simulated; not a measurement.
{"formula": "Na3Ga(PO4)2", "space_group": "P-1", "property": "effective masses", "method": {"name": "r²SCAN without spin–orbit coupling or phonons, as the bare bands' conductivity masses, averaged over each edge's carriers at 300 K", "program": "The DFT code and BoltzTraP2 26.3.1", "known_error": "We have no test on bands as narrow as its holes', whose masses depend strongly on the functional, and whose real carriers often hop as small polarons, while in our tests the electrons' masses of 12 semiconductors were 8% off HSE06's."}, "notes": ["A carrier's mass is the harmonic mean over directions.", "The distance to the next band is the least at one k-point, among the states within 0.1 eV of the edge.", "A density-of-states mass gives the effective density of states at 300 K, and can lie under the conductivity mass where a band isn't parabolic.", "Values are capped at 50 mₑ. A heavier mass is only rough, and the interpolation's noise can make it far too light.", "Coordinates of k are in the reciprocal axes of the conventional cell.", "The remaining notes are on the crystal's structure and ground state.", "The gap in r²SCAN is typically 20 to 30% too narrow, by our tests."], "structure": {"cell": {"a": 8.79, "b": 8.865, "c": 9.233, "alpha": 89.29, "beta": 70.77, "gamma": 87.86}, "sites": [["Na", "2i", 0.0575, 0.076, 0.3219], ["Na", "2i", 0.073, 0.6624, 0.3872], ["Na", "2i", 0.1016, 0.2035, 0.9117], ["Na", "2i", 0.3078, 0.4103, 0.5709], ["Na", "2i", 0.3397, 0.7482, 0.6148], ["Na", "2i", 0.3517, 0.2622, 0.1852], ["Ga", "2i", 0.2518, 0.5797, 0.0125], ["Ga", "2i", 0.4759, 0.0785, 0.7472], ["P", "2i", 0.0315, 0.6007, 0.7897], ["P", "2i", 0.2798, 0.0975, 0.5139], ["P", "2i", 0.2863, 0.9101, 0.0496], ["P", "2i", 0.4668, 0.5755, 0.2353], ["O", "2i", 0.0353, 0.5578, 0.1442], ["O", "2i", 0.0996, 0.2772, 0.1542], ["O", "2i", 0.102, 0.5847, 0.6154], ["O", "2i", 0.1124, 0.8834, 0.1428], ["O", "2i", 0.1793, 0.2197, 0.4656], ["O", "2i", 0.1747, 0.6356, 0.8464], ["O", "2i", 0.2032, 0.9451, 0.5371], ["O", "2i", 0.2971, 0.0201, 0.9142], ["O", "2i", 0.3103, 0.157, 0.6599], ["O", "2i", 0.3176, 0.5305, 0.1943], ["O", "2i", 0.374, 0.7582, 0.9815], ["O", "2i", 0.3704, 0.986, 0.1512], ["O", "2i", 0.3806, 0.4123, 0.9093], ["O", "2i", 0.4272, 0.7338, 0.3113], ["O", "2i", 0.4521, 0.0864, 0.3862], ["O", "2i", 0.4965, 0.4605, 0.3464]], "relaxed_in": "r²SCAN", "starting_structure": "a measured one from the Crystallography Open Database"}, "values": {"electron_mass_mₑ": 0.53, "electron_masses_by_direction_mₑ": {"at 12° from [111]": 0.5, "at 20° from [10−1]": 0.53, "at 5° from [1−10]": 0.54}, "electron_density_of_states_mass_mₑ": 0.52, "effective_density_of_conduction_states_at_300_K_per_cm3": 9.4e+18, "conduction_bottom_at": "Γ", "distance_to_the_next_conduction_band_eV": 1.49, "hole_mass_mₑ": "over 50", "hole_masses_by_direction_mₑ": {"at 11° from [101]": 37, "at 14° from [10−1]": "over 50", "normal to the ac plane": "over 50"}, "hole_density_of_states_mass_mₑ": 20, "effective_density_of_valence_states_at_300_K_per_cm3": 2.2e+21, "valence_top_at": "zone-boundary point k = (0.5, 0, 0.5)", "distance_to_the_next_valence_band_eV": 0.0}, "ground_state": {"method": "r²SCAN", "program": "dft", "energy_above_hull_meV_per_atom": 0, "magnetic_order": "none"}, "notes_on_the_results": {"notes": ["Holes, whose edge lies at the zone-boundary point k = (0.5, 0, 0.5): 37.0 mₑ at 11° from [101], 100 at 14° from [10−1] and 150 normal to the ac plane, with a harmonic mean of 69. Their density-of-states mass, with all bands and valleys, is 19.9 mₑ. At the edge's own wavevector, the next band lies 0.02 eV lower. Among the states within 0.1 eV of the edge, that vertical distance falls to zero."]}, "run_times": {"this_property": ["r²SCAN single point with band energies, 6 runs (56 atoms, 3×3×3 k-mesh): from 13 s (bands at 1 k-point) to 2.2 min (bands at 320 k-points) on 16 vCPUs (AMD EPYC), summing to 7.7 min.", "BoltzTraP2, band interpolation and Boltzmann transport (56 atoms, 15 bands, 416 irreducible k-points): 6 s on 4 vCPUs (AMD EPYC).", "Together these used 2.0 vCPU-hours."]}}